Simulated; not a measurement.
{"formula": "Sn4SF6", "space_group": "Cmc2_1", "property": "relaxed structure and formation energy", "method": {"name": "r²SCAN+rVV10", "program": "our DFT code", "known_error": "On layered crystals in our tests, it missed measured formation enthalpies by 0.08 eV per atom and volumes by 1.9% on average; but in 131 F-rich crystals, r²SCAN+rVV10, mostly without a U, made every volume smaller than the measured one, by 6% on average. Its competing phases and elements may have used any of our builds. Put on one zero, their energies agreed within 0.13 meV per atom in nine of ten, but about one magnetic run in fifty ended in another state."}, "notes": ["The values with spin–orbit coupling rest on a further run, with no atom moved. All the others leave it out. In our tests on six compounds, our DFT code and VASP differed by 0.01 eV per atom on average in the coupling's effect on the formation energy.", "The hull is built from a list of measured and predicted phases of these elements, in the same method. Most of those were relaxed by a learned potential and then loosely by DFT, which in a few left the potential's cell as it was.", "A label such as Sn1 counts that element's sites, in the structure's order.", "The formation energy is relative to grey Sn, orthorhombic S₈ and F₂ molecules.", "The gap of a halide in r²SCAN+rVV10 is typically 25 to 35% too narrow, by our tests."], "structure": {"cell": {"a": 8.444, "b": 12.24, "c": 8.671}, "sites": [["Sn", "4a", 0, 0.1535, 0], ["Sn", "4a", 0, 0.3185, 0.4249], ["Sn", "8b", 0.226, 0.4211, 0.893], ["S", "4a", 0, 0.3401, 0.1306], ["F", "4a", 0, 0.1447, 0.4487], ["F", "4a", 0, 0.3801, 0.7823], ["F", "8b", 0.1778, 0.1, 0.1661], ["F", "8b", 0.2479, 0.2486, 0.8909]], "relaxed_in": "r²SCAN+rVV10", "before_relaxation": {"source": "a calculated one from the Materials Project", "space_group": "Cmc2_1", "cell": {"a": 8.682, "b": 12.569, "c": 8.895}, "sites": [["Sn", "4a", 0, 0.1505, 0], ["Sn", "4a", 0, 0.32, 0.412], ["Sn", "8b", 0.2275, 0.4149, 0.8911], ["S", "4a", 0, 0.3366, 0.121], ["F", "4a", 0, 0.149, 0.4464], ["F", "4a", 0, 0.3838, 0.7751], ["F", "8b", 0.1745, 0.0929, 0.1622], ["F", "8b", 0.2488, 0.2428, 0.8843]]}}, "values": {"formation_energy_eV_per_atom": -2.026, "energy_above_hull_meV_per_atom": 70, "cohesive_energy_eV_per_atom": 4.05, "band_gap_eV": 2.63, "gap_is_direct": true, "least_direct_gap_eV": 2.63, "density_g_per_cm3": 4.6, "volume_Å3_per_atom": 20.37, "magnetic_order": "none", "formation_energy_with_spin_orbit_eV_per_atom": -2.016, "band_gap_with_spin_orbit_eV": 2.6, "least_direct_gap_with_spin_orbit_eV": 2.6, "dimensions_of_bonding": 2, "is_polar": true, "nearest_neighbours_Å": {"Sn–F": 2.12, "Sn–S": 2.55}, "neighbours": {"Sn1": "4 F (2 at 2.18 and 2 at 2.58 Å, the nearest two 87° apart) and 1 S at 2.55 Å", "Sn2": "3 F (1 at 2.14 and 2 at 2.30 Å) and 1 S at 2.57 Å [SnF₃S, all to one side, with angles of 70, 85, 101 and 135°]", "Sn3": "4 F (3 at 2.12 to 2.19 and 1 at 2.50 Å) and 1 S at 2.98 Å", "S": "4 Sn (1 at 2.55, 1 at 2.57 and 2 at 2.98 Å, the nearest two 110° apart)", "F1": "3 Sn (1 at 2.14 and 2 at 2.50 Å)", "F2": "2 Sn at 2.19 Å (121° apart)", "F3": "2 Sn at 2.14 and 2.18 Å (155° apart)", "F4": "3 Sn (1 at 2.12, 1 at 2.30 and 1 at 2.58 Å)"}, "shortest_distances_of_other_pairs_Å": {"Sn–Sn": 3.73}, "lowest_mixture_of_other_formulas": [{"formula": "SnF2", "space_group": "Pbcn", "share_of_atoms": 0.818, "formation_energy_eV_per_atom": -2.446, "structure_is_from": "our own calculations"}, {"formula": "SnS", "space_group": "Pnma", "share_of_atoms": 0.182, "formation_energy_eV_per_atom": -0.522, "structure_is_from": "the Materials Project"}], "energy_above_that_mixture_meV_per_atom": 70}, "notes_on_the_results": {"notes": ["DFT reaches this structure both by itself and after a learned potential has taken the relaxation's first steps. No distortion of lower symmetry was looked for, except any that an order of spins or orbitals brings, so the crystal may be unstable against one.", "Through its 1 S and 4 F, Sn1 shares edges with 2 Sn, and corners with 5 Sn (Sn–S/F–Sn 110 to 155°). Through its 1 S and 3 F, Sn2 shares edges with 2 Sn, and corners with 5 Sn (Sn–S/F–Sn 110 to 136°). Through its 1 S and 4 F, Sn3 shares edges with 3 Sn, and corners with 3 Sn (Sn–F/S–Sn 136 to 155°).", "The strongest bonds, judged by their lengths, form layers, and the shortest contact between those is Sn–F at 3.33 Å.", "Another structure of this formula, one from the Materials Project in space group R3, lies 12 meV per atom below the crystal. That structure has a formation energy of −2.038 eV per atom and 18.8 Å³ per atom, and is listed with 11 atoms in its primitive cell. On its own mesh of k-points, that structure's gap is 2.8 eV in r²SCAN+rVV10.", "The SnF₂ in the mixture lies 5 meV per atom below a measured form, which is in space group C2/c (COD 1523455).", "No moments survive from a start with parallel spins.", "The band gap is direct, at Γ."]}, "run_times": {"relaxation_and_ground_state": ["The learned potential PET-MAD, first guess at the structure, which DFT may not use (22 atoms): 12 s on 4 vCPUs (AMD EPYC).", "Our DFT code, r²SCAN+rVV10 single point, 2 runs (22 atoms, 3×3×3 k-mesh, spin-polarised): 12 to 13 s each on 16 vCPUs (AMD EPYC).", "Our DFT code, r²SCAN+rVV10 single point (22 atoms, 16 k-points): 14 s on 4 vCPUs (AMD EPYC).", "Our DFT code, r²SCAN+rVV10 relaxation, 4 runs (22 atoms): from 15 s (16 k-points, 9 steps) to 25 s (3×3×3 k-mesh, 11 steps) on 16 vCPUs (AMD EPYC), summing to 71 s.", "Our DFT code, r²SCAN+rVV10 single point with band energies (22 atoms, 3×3×3 k-mesh, bands at 32 k-points): 15 s on 16 vCPUs (AMD EPYC).", "Our DFT code, r²SCAN+rVV10 single point with band energies (22 atoms, 3×3×3 k-mesh, bands at 4 k-points): 20 s on 4 vCPUs (AMD EPYC).", "Our DFT code, r²SCAN+rVV10+SOC single point with band energies (22 atoms, 16 k-points, bands at 9 k-points): 22 s on 16 vCPUs (AMD EPYC).", "Together these used 39 vCPU-minutes."]}}